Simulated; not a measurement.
{"formula": "SbAsTeSe2", "space_group": "R3m", "property": "Bader charges", "method": {"name": "r²SCAN+rVV10, with Bader's analysis of the density", "program": "our DFT code", "known_error": "In our tests on over 100 crystals, our DFT code's and VASP's mean charges of an element differed by 0.01 e in the median, and by about 0.3 e at most, in perchlorates, where our DFT code's match a calculation with all the electrons."}, "notes": ["A Bader charge is not an oxidation state: in a salt it's usually smaller, and in an alloy it also counts how the atoms share the space.", "Our own script averages the atoms' charges, and gives any maximum of the density on a bond between two like atoms of a non-metal or metalloid to those atoms.", "The values leave out spin–orbit coupling.", "The remaining notes are on the crystal's structure and ground state.", "The ground state's two gaps alone don't show whether spin–orbit coupling has inverted the bands.", "Without spin–orbit coupling, a narrow gap in r²SCAN+rVV10 of a compound of Sb, Te, Hg or Tl can be too wide as well as too narrow.", "With spin–orbit coupling a gap in r²SCAN+rVV10 is usually too narrow, unless the bands are inverted, so it needn't be nearer the real one than the gap without."], "values": {"mean_charges_e": {"Sb": 0.99, "As": 0.33, "Te": -0.04, "Se": -0.64}, "mean_basin_volumes_Å3": {"Sb": 22.0, "As": 19.9, "Te": 34.7, "Se": 28.8}}, "structure": {"cell": {"a": 3.994, "c": 29.117}, "sites": [["Sb", "3a", 0, 0, 0], ["As", "3a", 0, 0, 0.2115], ["Te", "3a", 0, 0, 0.8235], ["Se", "3a", 0, 0, 0.3875], ["Se", "3a", 0, 0, 0.6035]], "relaxed_in": "r²SCAN+rVV10", "starting_structure": "a calculated one, made by putting other elements into a structure from the Materials Project or the Crystallography Open Database and relaxing it with the learned potential PET-OMat"}, "ground_state": {"method": "r²SCAN+rVV10", "program": "our DFT code", "energy_above_hull_meV_per_atom": 6, "magnetic_order": "none"}, "run_times": {"this_property": ["Our DFT code, r²SCAN+rVV10 single point with Bader charges (5 atoms, 392 k-points): 17 s on 4 vCPUs (AMD EPYC)."]}}